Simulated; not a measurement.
{"formula": "Li3WRh4", "space_group": "I4/mmm", "property": "optical response and colour of a metal", "method": {"name": "r²SCAN", "program": "dft", "known_error": "In our tests on 21 metals, its reflectance near 633 nm missed the measured one by 4 percentage points in the median, but by 19 to 28 in copper, TiN and AuAl₂, and in an earlier test by 38 in VN."}, "notes": ["The spectrum is that of independent particles, without local fields or spin–orbit coupling. The free electrons' damping isn't calculated, but taken as 0.1 eV. The transitions between bands are smeared by 0.1 eV, and their lifetimes, which would smooth peaks and dips, are left out.", "A reflectance is a flat surface's at normal incidence, and the colour is that of its mirror reflection in daylight. They and ε are means over polarisations. The film is free-standing and has that mean ε, and the sunlight is AM1.5G. The sphere is far smaller than the wavelength, and a value for a range is a mean over photon energy.", "The lowest plasmon is taken as the first energy at which ε₁ rises through zero with an ε₂ under 2, or under 5 if that zero is sharp. The strongest peak of energy loss can lie far higher. Over 8 eV ε₁ often grazes zero, so the plasmon can be many eV wide, and another zero could have counted. Its energy hasn't been tested against measurement."], "structure": {"cell": {"a": 4.2, "c": 11.591}, "sites": [["Li", "2a", 0, 0, 0], ["Li", "4e", 0, 0, 0.2462], ["W", "2b", 0, 0, 0.5], ["Rh", "8g", 0, 0.5, 0.1271]], "relaxed_in": "r²SCAN", "starting_structure": "a guess, made by putting other elements into another crystal's structure, and relaxing or resizing it with learned potentials"}, "values": {"unscreened_plasma_energy_of_free_electrons_eV": 4.7, "least_unscreened_plasma_energy_over_polarisations_eV": 4.35, "polarisation_of_plasmon_and_onset": "across c", "lowest_plasmon_eV": 9.8, "interband_onset_eV": null, "reflectance_percent": {"450 nm": 59, "550 nm": 62, "633 nm": 64, "650 nm": 64}, "permittivity_at_633_nm": {"ε1": -5.6, "ε2": 32}, "interband_ε2": {"0.5 eV": 55, "0.75 eV": 78, "1 eV": 49, "1.25 eV": 38, "1.5 eV": 34, "2 eV": 31, "3 eV": 19, "5 eV": 7.8}, "plasmonic_quality_−ε1/ε2_at_633_nm": 0.17, "colour_CIELAB": {"L*": 83, "a*": 1, "b*": 2, "C*": 3}, "sunlight_absorbed_by_an_opaque_piece_percent": 35, "daylight_through_a_10_nm_film_percent": 16, "width_of_hyperbolic_range_eV": 0.0, "absorption_of_a_small_sphere_in_water_um2_per_um3": {"400 to 700 nm": 11, "700 to 1350 nm": 3.7}, "mean_interband_ε2_from_800_to_2500_nm": 51}, "ground_state": {"method": "r²SCAN", "program": "dft", "energy_above_hull_meV_per_atom": 0, "magnetic_order": "none"}, "notes_on_the_results": {"notes": ["The free electrons' plasma energy is 4.70 eV (4.9 across c and 4.4 along c). The plasmon is given for light polarised across c, where the crystal conducts best. That polarisation's ε₁ first rises through zero at 1.39 eV, but with an ε₂ of 30 that is too damped to count as a plasmon. The lowest zero that is sharp, or has little loss, is the plasmon at 9.80 eV.", "Up to 8 eV, the mean ε₂ of the transitions between bands has a local peak of 79 at 0.7 eV. For light polarised across c, the ε₂ of the transitions between bands is already over 1 at 0.3 eV, the lowest energy that is looked at, so no onset is given. A clear window, in which it stays under 1 just above the plasmon, is looked for only where the plasmon lies under 5 eV.", "At 633 nm, depending on the polarisation, it reflects 65% across c and 61% along c, a contrast of 4 points.", "The absorption of a small sphere of it in water has no strong, clear peak between 0.5 and 5 eV, but rises to 64 μm² per μm³ by 5 eV. The sphere's plasmon needs ε₁ near −3.5 and a small ε₂.", "From 0.53 eV to 1.01 eV, ε₁ is negative for one polarisation and positive for another, and that is the widest of several such stretches. But to count as hyperbolic it has to be larger in size than ε₂ in both, and no such range is 0.05 eV wide. Within that stretch it comes nearest at 0.73 eV, where ε is −15 + 89i across c and 13 + 75i along c."]}, "run_times": {"this_property": ["r²SCAN single point with independent-particle optics (8 atoms, 576 k-points, 104 bands, k·p interpolation between the k-points): 71 s on 4 vCPUs (Intel Xeon)."]}}